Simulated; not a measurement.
{"formula": "Au2CuAl", "space_group": "Fm-3m", "property": "Mössbauer parameters", "of": {"nucleus": "197Au"}, "method": {"name": "r²SCAN", "program": "dft", "known_error": "In our tests on ten salts, and no alloy, its splittings missed the measured ones by 0.4 mm/s on average, and by as much where they were small."}, "notes": ["The parameters are for atoms at rest. They are calculated with harder PAW data than usual. Velocities are for the γ ray of 77.3 keV.", "The values leave out spin–orbit coupling."], "values": {"sites": {"Au": {"isomer_shift_mm_per_s": null, "quadrupole_splitting_mm_per_s": 0}}}, "structure": {"cell": {"a": 6.23}, "sites": [["Au", "8c", 0.25, 0.25, 0.25], ["Cu", "4a", 0, 0, 0], ["Al", "4b", 0.5, 0.5, 0.5]], "relaxed_in": "r²SCAN", "starting_structure": "a calculated one from the Open Quantum Materials Database"}, "ground_state": {"method": "r²SCAN", "program": "dft", "energy_above_hull_meV_per_atom": 0, "magnetic_order": "none"}, "notes_on_the_results": {"notes": ["At Au the isomer shift comes out as +2.33 mm/s.", "By Löwdin's projections, Au's d orbitals hold 9.67 electrons. These counts move charge from anions to cations, so they compare only between sites with like neighbours, and to about 0.03 electron.", "The isomer shift is against a source in Pt, from the density at the nucleus by a straight line that is fitted to the measured shifts of 12 sites. It misses those by nearly a fifth of their range, so the shift isn't given as a value."]}, "run_times": {"this_property": ["r²SCAN single point with electric field gradients, 2 runs (4 atoms, 800 eV cutoff): 25 s (19×19×19 k-mesh) and 46 s (25×25×25 k-mesh) on 4 vCPUs (AMD EPYC).", "r²SCAN single point (4 atoms, 15×15×15 k-mesh): 8 s on 4 vCPUs (AMD EPYC).", "Together these used 5.3 vCPU-minutes."]}}